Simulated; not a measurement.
{"formula": "GaAs", "space_group": "F-43m", "property": "a dopant's or impurity's charge states, levels and formation energy", "of": {"defect": "interstitial P"}, "series": ["Guests between the atoms in GaAs (F-43m)", "P between the atoms in different crystals"], "results": {"r²SCAN": {"method": {"name": "r²SCAN supercell at one k-point, searched from several starting structures in PBEsol, corrected for its size, and set against HSE06's band edges, with the energies of the states that are stable or nearly so from a larger supercell of 128 atoms at four k-points", "program": "VASP 6.6.1 for the supercells and the alignment of the band edges, and our DFT code for the host's permittivities, gap in HSE06 and competing phases, with our own scripts for the search, the relaxations and the size correction", "known_error": "As it's run here, against 10 measured levels of interstitials (all in Si or Ge), this method was 0.08 eV off on average, or 7% of the gap (18% at worst), where guessing mid-gap is 27% off. Any that it didn't find in the gap (2) count as at its edge. That passed our mark. The tests of the method as it's run here weren't blind: the calculation, and our rules for which values count, were refined after results on those cases had been seen, though nothing was fitted to them. Formation energies were checked only for 8 interstitial 3d metals in Si, and were 0.43 eV (16%) from measured ones on average, and mostly too low.", "formation_energies": "They are VASP's, all lowered by 0.02 eV, which is our DFT code's difference from it on single points at a charge of +1, each with its own elements. That is because VASP's PAW files here are lighter."}, "values": {"host_band_gap_in_HSE06_eV": 1.36, "stable_charges": [1, 0, -1], "transition_levels": [{"charges": "+1/0", "above_valence_band_eV": 0.86, "below_conduction_band_eV": 0.5}, {"charges": "0/-1", "above_valence_band_eV": 0.96, "below_conduction_band_eV": 0.4}], "formation_energy_with_fermi_level_at_valence_band_top_eV": {"+1": 2.91, "0": 3.77, "-1": 4.73, "-2": 6.78, "-3": 8.12}, "formation_energy_with_fermi_level_in_mid_gap_eV": 3.59, "growth_for_these_energies": {"favours_the_defect": "most", "chemical_potentials_from_elements_at_0_K_eV": {"P": -0.14}, "in_equilibrium_with": ["elemental As", "solid GaP from the Materials Project"]}, "unpaired_electrons": {"+1": 0, "0": 1, "-1": 0}}, "bader_charges": {"method": "Bader's partition of r²SCAN's density in our DFT code, on VASP's structures and spins, in units of e. They are usually much smaller than formal charges.", "by_the_cell's_charge": {"+1": {"guest": -0.42, "nearest_neighbours": [{"element": "Ga", "count": 1, "mean_charge": 0.72, "in_the_perfect_crystal": 0.77}, {"element": "As", "count": 2, "mean_charge": -0.51, "in_the_perfect_crystal": -0.77}]}, "0": {"guest": -0.65, "nearest_neighbours": [{"element": "Ga", "count": 3, "mean_charge": 0.79, "in_the_perfect_crystal": 0.77}, {"element": "As", "count": 1, "mean_charge": -0.41, "in_the_perfect_crystal": -0.77}]}, "−1": {"guest": -0.78, "nearest_neighbours": [{"element": "Ga", "count": 3, "mean_charge": 0.82, "in_the_perfect_crystal": 0.77}, {"element": "As", "count": 1, "mean_charge": -0.58, "in_the_perfect_crystal": -0.77}]}}}, "second_code": {"method": "Our DFT code repeated the stable states in r²SCAN as single points on VASP's structures and spins, with its own PAW files and its own energies of the elements. It then searched each for a lower electronic state, with the spin free and the atoms held. The structures, the band edges, any change in a larger supercell and any hydrogen-like estimate are taken from the first calculation, so those aren't checked.", "levels_above_valence_band": {"(+1/0)": {"VASP_eV": 0.86, "dft_eV": 0.87, "difference_as_percent_of_the_gap": 1.1}, "(0/−1)": {"VASP_eV": 0.96, "dft_eV": 0.96, "difference_as_percent_of_the_gap": -0.4}}, "formation_energy_from_the_elements_in_mid_gap": {"VASP_eV": 3.46, "dft_eV": 3.44, "difference_as_percent": -0.5}, "search_by_charge": {"+1": "It found no state more than 0.05 eV lower.", "0": "It found no state more than 0.05 eV lower.", "−1": "It found no state more than 0.05 eV lower."}}, "g0w0": {"method": "Our DFT code ran G₀W₀ from r²SCAN, without spin–orbit coupling, on the host's own cell, with a k-mesh of 4×4×4, and on the defect's closed shells, with the supercell's 54 sites and one k-point. A closed shell's quasiparticle gives the level with the atoms held, and our own code corrects that for the cell's size, taking its charge as a point. VASP's energy of the relaxation that follows is added where an electron leaves, and subtracted where one arrives. A level that takes several electrons at once is the mean of its steps. These levels weren't converged in the cell's size or checked against measurements, and a d or f level can depend strongly on the functional from which G₀W₀ starts.", "host's_gap_eV": 1.41, "levels": {"(+1/0)": {"r²SCAN's_level_as_percent_of_HSE06's_gap": 63, "G₀W₀'s_level_above_its_valence_band_eV": 1.0, "as_percent_of_its_gap": 71, "steps": [{"from_charge": 1, "to_charge": 0, "G₀W₀'s_level_with_the_atoms_held_eV": 1.65, "r²SCAN's_relaxation_energy_eV": 0.63, "further_fall_to_the_orientation_as_found_eV": 0.31, "note": "That relaxation is to the final state as relaxed again from its copy nearest the initial structure. The further fall is probably an artefact of this supercell and its k-point. It enters the level as a relaxation does, since the larger supercell's change counts from the orientation as found.", "change_in_a_larger_supercell_eV": 0.29}]}, "(0/−1)": {"r²SCAN's_level_as_percent_of_HSE06's_gap": 71, "G₀W₀'s_level_above_its_valence_band_eV": 1.03, "as_percent_of_its_gap": 73, "steps": [{"from_charge": -1, "to_charge": 0, "G₀W₀'s_level_with_the_atoms_held_eV": 0.78, "r²SCAN's_relaxation_energy_eV": 0.24, "change_in_a_larger_supercell_eV": 0.02}]}}}}, "HSE06": {"method": {"name": "HSE06 supercell at one k-point, with the atoms relaxed from where r²SCAN left them after a search in PBEsol, and corrected for its size, with r²SCAN's changes of energy in a larger supercell of 128 atoms at four k-points", "program": "Our DFT code, after the semilocal runs in VASP 6.6.1, with our own scripts for the search, the relaxations and the size correction", "known_error": "As it's run here, against 9 measured levels of interstitials (all in Si or Ge), this method was 0.13 eV off on average, or 12% of the gap (28% at worst), where guessing mid-gap is 26% off. Any that it didn't find in the gap (2) count as at its edge. That missed our pass mark, since it lacked over a fifth of the levels. It gave no value for 1 more. The tests of the method as it's run here weren't blind: the calculation, and our rules for which values count, were refined after results on those cases had been seen, though nothing was fitted to them."}, "values": {"host_band_gap_eV": 1.36, "stable_charges": [1, 0, -1], "transition_levels": [{"charges": "+1/0", "above_valence_band_eV": 0.94, "below_conduction_band_eV": 0.42}, {"charges": "0/-1", "above_valence_band_eV": 0.99, "below_conduction_band_eV": 0.36}]}}, "DD-RSH-CAM": {"method": {"name": "DD-RSH-CAM supercell at one k-point, with the atoms relaxed from where r²SCAN left them after a search in PBEsol, and corrected for its size, with r²SCAN's changes of energy in a larger supercell of 128 atoms at four k-points", "program": "Our DFT code, after the semilocal runs in VASP 6.6.1, with our own scripts for the search, the relaxations and the size correction", "known_error": "As it's run here, against 9 measured levels of interstitials (all in Si or Ge), this method was 0.23 eV off on average, or 20% of the gap (54% at worst), and mostly too high, where guessing mid-gap is 26% off. Any that it didn't find in the gap (2) count as at its edge. That missed our pass mark, since it lacked over a fifth of the levels. It gave no value for 1 more. The tests of the method as it's run here weren't blind: the calculation, and our rules for which values count, were refined after results on those cases had been seen, though nothing was fitted to them."}, "values": {"host_band_gap_eV": 1.57, "stable_charges": [1, 0, -1], "transition_levels": [{"charges": "+1/0", "above_valence_band_eV": 0.94, "below_conduction_band_eV": 0.63}, {"charges": "0/-1", "above_valence_band_eV": 0.98, "below_conduction_band_eV": 0.59}]}}}, "agreement": "The functionals r²SCAN, HSE06 and DD-RSH-CAM agree that this defect can turn positive (a donor level) or negative (an acceptor level), and that it is stable at a charge of +1, 0 and −1. A level counts here however deep it is, and needn't dope the crystal. Of the levels that can be compared, (0/−1) differs most: r²SCAN, HSE06 and DD-RSH-CAM put it 71%, 73% and 62% of the way up their gaps, and differ by 11% of the gap. These results aren't independent: the hybrids start from r²SCAN's structures and spins, or from each other's, and try no other charge, and r²SCAN takes HSE06's band edges.", "formation_energy_from_the_elements_in_mid_gap": {"about": "The guest comes from its element at 0 K, and any atom that it replaces returns to its own, so no compound limits their chemical potentials. The Fermi level is in the middle of HSE06's gap, and each method has its own lowest charge there. The elements have r²SCAN's structures and magnetic orders in each method, but for weak moments and moves worth under 0.05 eV, and any change that r²SCAN found in a larger supercell is added in each. Unless it's noted otherwise, the r²SCAN and rev-vdW-DF2 values are VASP's, shifted by our DFT code's difference from it on single points in r²SCAN. The HSE06 value comes from the same code and supercells as its levels, with no dispersion forces. The rev-vdW-DF2 value comes from single points in VASP on r²SCAN's structures and spins, at each charge within 0.5 eV of the lowest in r²SCAN. HSE06's and rev-vdW-DF2's formation energies haven't been checked against measurements.", "r²SCAN": {"program": "VASP, shifted towards our DFT code", "charge": 1, "energy_eV": 3.44}, "HSE06": {"program": "our DFT code", "charge": 1, "energy_eV": 3.41, "by_charge_with_fermi_level_at_valence_band_top_eV": {"+1": 2.73, "0": 3.67, "−1": 4.66}}, "rev-vdW-DF2": {"program": "VASP, shifted towards our DFT code", "charge": 1, "energy_eV": 3.22}, "agreement": {"on_the_sign": "they agree", "spread_eV": 0.22, "spread_as_percent_of_the_mean_size": 7}}, "explaining_quantities": {"about": "These are for the first supercell, and the charges that came out stable, except those whose energy is only an estimate. Each functional relaxes from the last one's structure, and stops once it's predicted to gain under 8 meV more (16 in r²SCAN, after its first step), so distances may be a few hundredths of an Å off its own minimum, or still the last one's. One k-point can split bonds that should be equal, by as much as 6% for a soft centre in a narrow gap, and so a splitting of that size doesn't show a real distortion. A guest's move off its site may be false too. Orbitals are Kohn–Sham ones at the supercell's one k-point, which misses the band edges, and count from that functional's own valence-band top with no correction for the cell's charge, so they aren't transition levels. The nearest atoms needn't all be bonded.", "host_band_edges_on_r²SCAN's_structure_with_the_mean_potentials_aligned": {"r²SCAN": {"valence_band_top_eV": 0.0, "conduction_band_bottom_eV": 0.93}, "HSE06": {"valence_band_top_eV": -0.17, "conduction_band_bottom_eV": 1.19}}, "host_static_permittivity_in_r²SCAN_principal_values": [13.6, 13.6, 13.6], "r²SCAN": {"moments_and_shares": "within VASP's atomic spheres", "by_charge": {"+1": {"nearest_atoms_Å": {"Ga": [2.21, 2.91], "As": [2.3, 2.37]}, "largest_move_of_a_host_atom_Å": 0.89, "the_cell's_moment_μB": 0, "highest_filled_orbital": {"eV": -0.18, "percent_on_the_guest": 3}, "lowest_empty_orbital": {"eV": 1.36, "percent_on_the_guest": 17}}, "0": {"nearest_atoms_Å": {"Ga": [2.26, 2.54, 2.55], "As": [2.35]}, "largest_move_of_a_host_atom_Å": 1.29, "the_cell's_moment_μB": 1, "moment_on_the_guest_μB": 0.15, "highest_filled_orbital": {"eV": 0.14, "percent_on_the_guest": 19}, "lowest_empty_orbital": {"eV": 0.74, "percent_on_the_guest": 22}}, "-1": {"nearest_atoms_Å": {"Ga": [2.21, 2.47, 2.49], "As": [2.48]}, "largest_move_of_a_host_atom_Å": 1.31, "the_cell's_moment_μB": 0, "highest_filled_orbital": {"eV": 0.52, "percent_on_the_guest": 21}, "lowest_empty_orbital": {"eV": 1.89, "percent_on_the_guest": 0}}}}, "HSE06": {"moments_and_shares": "Hirshfeld's and Voronoi's, in our DFT code", "by_charge": {"+1": {"nearest_atoms_Å": {"Ga": [2.21, 2.92], "As": [2.29, 2.36]}, "largest_move_of_a_host_atom_Å": 0.89, "the_cell's_moment_μB": 0, "highest_filled_orbital": {"eV": -0.25, "percent_on_the_guest": 4}, "lowest_empty_orbital": {"eV": 1.84, "percent_on_the_guest": 17}}, "0": {"nearest_atoms_Å": {"Ga": [2.27, 2.51, 2.54], "As": [2.31]}, "largest_move_of_a_host_atom_Å": 1.31, "the_cell's_moment_μB": 1, "moment_on_the_guest_μB": 0.23, "highest_filled_orbital": {"eV": 0.16, "percent_on_the_guest": 20}, "lowest_empty_orbital": {"eV": 1.17, "percent_on_the_guest": 21}}, "-1": {"nearest_atoms_Å": {"Ga": [2.22, 2.47, 2.49], "As": [2.46]}, "largest_move_of_a_host_atom_Å": 1.31, "the_cell's_moment_μB": 0, "highest_filled_orbital": {"eV": 0.52, "percent_on_the_guest": 22}, "lowest_empty_orbital": {"eV": 2.33, "percent_on_the_guest": 1}}}}, "DD-RSH-CAM": {"moments_and_shares": "Hirshfeld's and Voronoi's, in our DFT code", "by_charge": {"+1": {"nearest_atoms_Å": {"Ga": [2.22, 2.91], "As": [2.29, 2.36]}, "largest_move_of_a_host_atom_Å": 0.89, "the_cell's_moment_μB": 0, "highest_filled_orbital": {"eV": -0.23, "percent_on_the_guest": 5}, "lowest_empty_orbital": {"eV": 1.87, "percent_on_the_guest": 17}}, "0": {"nearest_atoms_Å": {"Ga": [2.28, 2.51, 2.54], "As": [2.32]}, "largest_move_of_a_host_atom_Å": 1.3, "the_cell's_moment_μB": 1, "moment_on_the_guest_μB": 0.23, "highest_filled_orbital": {"eV": 0.18, "percent_on_the_guest": 20}, "lowest_empty_orbital": {"eV": 1.17, "percent_on_the_guest": 21}}, "-1": {"nearest_atoms_Å": {"Ga": [2.23, 2.47, 2.49], "As": [2.46]}, "largest_move_of_a_host_atom_Å": 1.31, "the_cell's_moment_μB": 0, "highest_filled_orbital": {"eV": 0.52, "percent_on_the_guest": 21}, "lowest_empty_orbital": {"eV": 2.4, "percent_on_the_guest": 1}}}}}, "structure": {"host": {"relaxed_in": "r²SCAN", "relaxed_by": "our DFT code", "cell": {"a": 5.668}, "sites": [["Ga", "4a", 0, 0, 0], ["As", "4c", 0.25, 0.25, 0.25]], "starting_structure": "a measured one from the Crystallography Open Database"}, "defect_in_r²SCAN": {"supercell_vectors_Å": [[-8.502, 0.0, 8.502], [0.0, 8.502, 8.502], [-8.502, 8.502, 0.0]], "the_16_nearest_atoms_from_the_guest_by_charge_Å": {"+1": [["Ga", -2.02, 0.76, -0.46], ["As", 0.6, -0.7, -2.1], ["As", 0.41, 2.18, 0.84], ["Ga", 1.88, -2.14, -0.59], ["Ga", 1.81, 0.78, 2.32], ["Ga", -1.13, -1.93, 2.16], ["As", -3.01, -0.74, 1.07], ["As", 3.2, -0.63, 0.85], ["As", 0.28, -3.4, 0.79], ["As", 0.28, -0.59, 3.65], ["Ga", 1.77, 0.92, -3.44], ["Ga", 1.71, 3.62, -0.65], ["As", -2.67, 2.3, -2.07], ["Ga", -1.14, -2.01, -3.38], ["Ga", -1.22, 3.56, 2.23], ["As", 3.19, 2.25, -1.99]], "0": [["Ga", 0.68, 2.05, -0.66], ["As", -1.66, 0.01, 1.66], ["Ga", 0.68, -1.02, 2.22], ["Ga", -2.23, -1.03, -0.67], ["As", 2.03, 0.45, -2.03], ["As", -0.82, -2.45, -2.07], ["As", 2.08, -2.45, 0.81], ["Ga", 0.6, -0.97, -3.43], ["Ga", 3.43, -0.97, -0.61], ["Ga", 0.61, -3.82, -0.61], ["Ga", -2.34, 2.13, 2.35], ["As", -0.84, 3.33, -2.03], ["As", 2.04, 3.33, 0.85], ["As", -3.63, 0.45, -2.02], ["As", 2.03, 0.45, 3.63], ["As", -0.77, -2.43, 3.66]], "-1": [["Ga", 0.58, 2.06, -0.58], ["Ga", 0.55, -0.93, 2.22], ["As", -1.75, 0.02, 1.76], ["Ga", -2.25, -0.92, -0.53], ["As", 1.95, 0.44, -1.95], ["As", -0.91, -2.44, -1.97], ["As", 1.99, -2.46, 0.91], ["Ga", 0.52, -0.98, -3.34], ["Ga", 3.34, -0.99, -0.54], ["Ga", 0.54, -3.81, -0.54], ["As", -0.92, 3.33, -1.96], ["As", 1.96, 3.34, 0.91], ["Ga", -2.39, 2.14, 2.37], ["As", 1.95, 0.45, 3.69], ["As", -3.7, 0.45, -1.95], ["Ga", 3.37, 1.87, 2.29]]}}}, "notes": {"on all the methods": ["Charges from +1 to −3 were calculated, in a supercell of 54 atoms whose images lie 12.0 Å apart. There, at one mean-value k-point, away from Γ, VASP relaxed 65 defect structures with PBEsol, and then, with r²SCAN, the best at each charge that the defect held. A relaxation stops, often at its first step in the second functional, once it is predicted to gain under 4 meV more in the first or 8 meV in the second (16 after its first step), and that gain is counted. One that runs out of steps may have up to 50 meV left. The size correction (after Kumagai and Oba) uses a static permittivity of 13.6. Of the structures in PBEsol, 36 began from random places, at charges of +1, 0 and −1. Where PBEsol left other forms near the best there, the lowest few were relaxed in r²SCAN too. Last, four in PBEsol began from the best structure of a nearby charge. That stage, with its finds carried to nearby charges, lowered the first supercell's own state by 0.20 eV at +1.", "Only its likeliest places and some random ones were calculated, so a lower one may have been missed.", "A guest that takes a host atom's site, and leaves that atom between the others, can count as this defect too, but the search often misses such forms. The values aren't compared with those of the two as separate defects, which may cost less.", "Only the nearest neighbours are listed, so longer bonds may be left out.", "Every value leaves out spin–orbit coupling, which in r²SCAN narrows the host's gap by 0.11 eV (11%).", "The host was relaxed with its symmetry kept. On a coarser k-mesh that both codes took, VASP's gap with the supercell's PAW files differs from our DFT code's in HSE06 by −0.016 eV (−1.2%), and in DD-RSH-CAM by −0.075 eV (−4.7%). The conduction-band bottom is set by our DFT code's gap, so depths below it from VASP's cells would change by as much against VASP's own.", "DD-RSH-CAM's share of exact exchange comes from the electronic permittivity in r²SCAN, and wasn't made self-consistent. Fitted to the screening in the random-phase approximation on r²SCAN's bands, its inverse range is 1.20 Å⁻¹.", "The search can still miss a lower structure. In 91 settled defects of a random sample, twelve further random starting structures at each charge that they held lowered the least energy at some Fermi level by over 0.1 eV in 11, in r²SCAN's first supercell. The median of those falls was 0.4 eV (17% of the gap), and the largest 1.9 eV. Counting unstable charges too, 27 of 424 states fell by over 0.1 eV. This record's values include no such further random structures.", "At a charge of +1, the stage with random starts replaced the search's earlier state, for a gain of under 0.5 eV. That earlier state didn't go on to any larger supercell or hybrid, where it could be the lower. ", "To scale any error here, 0.1 eV is 7.4% of this crystal's gap in HSE06. The tests and other runs of ours that the methods' notes cite mostly used earlier builds of the programs."], "on r²SCAN": ["Aligned by the mean electrostatic potential, HSE06's valence-band top lies 0.17 eV below r²SCAN's, and its conduction-band bottom 0.25 eV above r²SCAN's, whose gap is 0.93 eV with the supercell's settings. Unless it is said below, a deep level stays put while those edges move, so its depth changes by that edge's shift.", "With r²SCAN, VASP also relaxed the states that are stable or nearly so in a larger supercell, of 128 atoms whose images lie 16.0 Å apart, and corrected them likewise. That changed their energies by 0.00 eV at +1, +0.28 eV at 0, +0.37 eV at 0 with the hole trapped and +0.30 eV at −1. In that cell they and the perfect crystal were last relaxed with four k-points in place of one, which by itself changed their energies by up to 0.21 eV, except that a state with a trapped or a widely spread carrier kept one, and takes that change from a state without it. The results include those changes, while the structures and the relaxation that follows a capture are the first cell's. Any other charge takes the change of the nearest one that was repeated without a trapped carrier. Counting from the valence-band top, the first cell alone gave (+1/0) unsettled at 0.50 eV; (0/−1) at 1.01 eV. A still larger cell might move (+1/0) and the formation energy by up to as much again, either way.", "At a charge of −1, it has 3 Ga at 2.21 to 2.49 Å and 1 As at 2.48 Å, and one As atom has moved 1.3 Å away from it, and two As have formed a bond of 2.82 Å. At a charge of 0, with one unpaired electron and 60% of the atoms' spin on one As and one P, it has 3 Ga at 2.26 to 2.55 Å and 1 As at 2.35 Å, and one As atom has moved 1.3 Å away from it. At a charge of +1, it has 1 Ga at 2.21 Å and 2 As at 2.30 to 2.37 Å, and one Ga atom has moved 0.9 Å away from it.", "At a charge of −3 it or the atoms near it can rearrange, but the best such structure that was found misses being stable by 0.68 eV where it comes nearest: it has 3 Ga at 2.27 to 2.47 Å and 1 As at 2.45 Å, and one As atom has moved 1.5 Å away from it, and two As have formed a bond of 2.54 Å.", "From its element at 0 K, whatever else that would form, it costs 0.15 eV less.", "At a charge of 0 the defect can capture a hole from the valence-band top, which frees 0.86 eV. Its luminescence isn't settled, since in one parabola the forces would account for under half of the relaxation within the cell (as where a bond forms or breaks, or more rarely where one k-point sets the two states' unlike orientations apart in energy). The atoms then move, by 15.1 amu^½ Å in mass-weighted distance. Any error in HSE06's gap passes into these energies.", "The charge 0 is stable by only 0.05 eV, which is within this method's error, so it may not be stable at all.", "The chemical potentials rest on energies at 0 K in r²SCAN, by our DFT code, of the elements, the host and any competing phases, each relaxed within its symmetry and searched for lower magnetic states in small cells. Those phases were picked from lists of known and predicted crystals by earlier calculations and learned potentials' estimates, so one may have been missed. Unmeasured cells that seem to be only the host with a little of the guest weren't counted."], "on HSE06": ["Our DFT code then relaxed the perfect cell and six of the defect's structures in HSE06, on the same lattice. The perfect cell's atoms hardly moved. The valence-band top is the perfect cell's highest level, moved by HSE06's step from its k-point to the true top, and the gap of 1.4 eV is HSE06's by our DFT code.", "At each structure's end our DFT code searched for a lower electronic state, with the net spin free. The atoms were held in that search, so it can miss a state that is lower only once they have moved. For the states that count it found none more than 0.03 eV lower.", "With r²SCAN, VASP also relaxed the states that are stable or nearly so in a larger supercell, of 128 atoms whose images lie 16.0 Å apart, and corrected them likewise. That changed their energies by 0.00 eV at +1, +0.28 eV at 0 and +0.30 eV at −1. In that cell they and the perfect crystal were last relaxed with four k-points in place of one, which by itself changed their energies by up to 0.21 eV, except that a state with a trapped or a widely spread carrier kept one, and takes that change from a state without it. HSE06 wasn't run in that cell, and its energies at those charges are given the same changes. A still larger cell might move a level by up to as much again, either way. Any other charge takes the change of the nearest one that was repeated without a trapped carrier. Where its own hole is spread and not trapped, that state takes the change of the one without it.", "As the Fermi level rises through the gap, the defect's charge goes from +1 to 0, then −1. (+1/0) lies 0.94 eV above the valence-band top and 0.42 eV below the conduction-band bottom. (0/−1) lies 0.99 eV above the valence-band top and 0.36 eV below the conduction-band bottom.", "Counting from the valence-band top, the study from r²SCAN's energies, in the same gap, has (+1/0) at 0.86 eV; (0/−1) at 0.96 eV.", "At a charge of −1, it has 3 Ga at 2.22 to 2.49 Å and 1 As at 2.46 Å, and one As atom has moved 1.3 Å away from it, and two As have formed a bond of 2.83 Å. At a charge of 0, with one unpaired electron and 55% of the atoms' spin on one As and one P, it has 3 Ga at 2.27 to 2.54 Å and 1 As at 2.31 Å, and one As atom has moved 1.3 Å away from it. At a charge of +1, it has 1 Ga at 2.21 Å and 2 As at 2.29 to 2.36 Å, and one Ga atom has moved 0.9 Å away from it.", "The defect's own relaxation in HSE06 gained 0.01 eV at +1, 0.01 eV at 0, 0.01 eV at −1, 0.01 eV at −2 and 0.01 eV at −3.", "At a charge of 0 the defect can capture a hole from the valence-band top, which frees 0.94 eV. Its luminescence isn't settled, since in one parabola the forces would account for under half of the relaxation within the cell (as where a bond forms or breaks, or more rarely where one k-point sets the two states' unlike orientations apart in energy). The atoms then move, by 15.5 amu^½ Å in mass-weighted distance. Any error in HSE06's gap passes into these energies.", "The charge 0 is stable by only 0.03 eV, which is within this method's error, so it may not be stable at all.", "The search can miss holes that are trapped on separate anions, and the hybrid was given a further start for them only where its notes say so, on one choice of atoms. So a state with several holes may lie lower than any here, by some tenths of an eV or more, which would move or add levels on the valence band's side."], "on DD-RSH-CAM": ["Our DFT code then relaxed the perfect cell and six of the defect's structures in DD-RSH-CAM, on the same lattice. The perfect cell's atoms hardly moved. The valence-band top is the perfect cell's highest level, moved by DD-RSH-CAM's step from its k-point to the true top, and the gap of 1.6 eV is DD-RSH-CAM's by our DFT code. DD-RSH-CAM's share of exact exchange falls from 100% at short range to 9% at long range, which is the inverse of the crystal's electronic permittivity, and is half way between at 0.4 Å.", "At each structure's end our DFT code searched for a lower electronic state, with the net spin free. The atoms were held in that search, so it can miss a state that is lower only once they have moved. For the states that count it found none more than 0.03 eV lower.", "With r²SCAN, VASP also relaxed the states that are stable or nearly so in a larger supercell, of 128 atoms whose images lie 16.0 Å apart, and corrected them likewise. That changed their energies by 0.00 eV at +1, +0.28 eV at 0 and +0.30 eV at −1. In that cell they and the perfect crystal were last relaxed with four k-points in place of one, which by itself changed their energies by up to 0.21 eV, except that a state with a trapped or a widely spread carrier kept one, and takes that change from a state without it. DD-RSH-CAM wasn't run in that cell, and its energies at those charges are given the same changes. A still larger cell might move a level by up to as much again, either way. Any other charge takes the change of the nearest one that was repeated without a trapped carrier. Where its own hole is spread and not trapped, that state takes the change of the one without it.", "As the Fermi level rises through the gap, the defect's charge goes from +1 to 0, then −1. (+1/0) lies 0.94 eV above the valence-band top and 0.63 eV below the conduction-band bottom. (0/−1) lies 0.98 eV above the valence-band top and 0.59 eV below the conduction-band bottom.", "Counting from the valence-band top, the study from r²SCAN's energies, in HSE06's gap of 1.4 eV, has (+1/0) at 0.86 eV; (0/−1) at 0.96 eV. That puts (+1/0) 0.50 eV and (0/−1) 0.40 eV below HSE06's conduction-band bottom.", "At a charge of −1, it has 3 Ga at 2.23 to 2.49 Å and 1 As at 2.46 Å, and one As atom has moved 1.3 Å away from it, and two As have formed a bond of 2.83 Å. At a charge of 0, with one unpaired electron and 54% of the atoms' spin on one As and one P, it has 3 Ga at 2.28 to 2.54 Å and 1 As at 2.32 Å, and one As atom has moved 1.3 Å away from it. At a charge of +1, it has 1 Ga at 2.22 Å and 2 As at 2.29 to 2.36 Å, and one Ga atom has moved 0.9 Å away from it.", "At a charge of −3 it can rearrange, but the best such structure that was found misses being stable by 0.48 eV where it comes nearest: it has 3 Ga at 2.28 to 2.46 Å and 1 As at 2.44 Å, and one As atom has moved 1.5 Å away from it, and two As have formed a bond of 2.53 Å.", "The defect's own relaxation in DD-RSH-CAM gained 0.01 eV at +1, 0.01 eV at 0, 0.01 eV at −1, 0.03 eV at −2 and 0.02 eV at −3.", "At a charge of 0 the defect can capture a hole from the valence-band top, which frees 0.94 eV. Its luminescence isn't settled, since in one parabola the forces would account for under half of the relaxation within the cell (as where a bond forms or breaks, or more rarely where one k-point sets the two states' unlike orientations apart in energy). The atoms then move, by 15.7 amu^½ Å in mass-weighted distance. Any error in DD-RSH-CAM's gap passes into these energies.", "The charge 0 is stable by only 0.02 eV, which is within this method's error, so it may not be stable at all.", "The search can miss holes that are trapped on separate anions, and the hybrid was given a further start for them only where its notes say so, on one choice of atoms. So a state with several holes may lie lower than any here, by some tenths of an eV or more, which would move or add levels on the valence band's side."]}, "run_times": ["HSE06 single point, with a search for lower states, in our DFT code (54 atoms): 153 s on 8 vCPUs (AMD EPYC).", "HSE06 relaxation, with a search for lower states, in our DFT code, 2 runs (54 to 55 atoms): 97 to 506 s each on 8 vCPUs (AMD EPYC, Intel Xeon).", "HSE06 band edges of the host in our DFT code (2 atoms): 4 s on 16 vCPUs (AMD EPYC).", "HSE06 relaxation, with a search for lower states, in our DFT code, 6 runs (55 atoms): 13 to 26 s each on one H200.", "DD-RSH-CAM single point, with a search for lower states, in our DFT code (54 atoms): 197 s on 8 vCPUs (AMD EPYC).", "DD-RSH-CAM relaxation, with a search for lower states, in our DFT code, 2 runs (54 to 55 atoms): 93 to 361 s each on 8 vCPUs (AMD EPYC).", "DD-RSH-CAM band edges of the host in our DFT code (2 atoms): 6 s on 16 vCPUs (AMD EPYC).", "DD-RSH-CAM relaxation, with a search for lower states, in our DFT code, 6 runs (55 atoms): 18 to 40 s each on one H200.", "HSE06 single point, with a search for lower states, in our DFT code (55 atoms): 9 s on one H200.", "DD-RSH-CAM single point, with a search for lower states, in our DFT code (55 atoms): 13 s on one H200.", "HSE06 single point of a reference in our DFT code (4 atoms): 9 s on 8 vCPUs (AMD EPYC).", "r²SCAN single point, with a search for lower states, in our DFT code, 4 runs (54 to 55 atoms): 32 to 99 s each on 8 vCPUs (AMD EPYC, Intel Xeon).", "r²SCAN single point of a reference in our DFT code (4 atoms): 3 s on 8 vCPUs (AMD EPYC).", "G₀W₀ of the host in our DFT code (2 atoms): 6 s on 16 vCPUs (AMD EPYC).", "G₀W₀ of a doped supercell in our DFT code, 2 runs (55 atoms): 60 to 143 s each on 16 vCPUs (AMD EPYC, Intel Xeon)."]}